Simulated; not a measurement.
{"formula": "CaZnOS", "space_group": "P6_3mc", "property": "an insulator's quasiparticle gap, as photoemission measures it", "method": {"name": "a repeat of G₀W₀, starting from the crystal as relaxed in r²SCAN", "program": "VASP 6.6.1", "settings": {"start": "r²SCAN"}, "as_run": ["G₀W₀ was repeated only on a coarser k-mesh and with the smaller bases, with no estimate of the repeat's own error. The corrections for finer meshes and for the largest basis are our DFT code's in both results, and are unchecked."], "by_quantity": ["band gap, least direct gap: G₀W₀ from r²SCAN"], "the_first_calculation_in_general": "One step of many-body perturbation theory corrects a starting functional's band edges for screened exchange and correlation. Excitons, phonons and spin–orbit coupling, which usually lower absorption edges, are left out. Started from r²SCAN it averaged 0.1 eV above 24 simple solids' measured gaps, and started from HSE06 0.3, scattering by 0.2. From r²SCAN, shallow filled d levels left gaps too narrow, by 1.4 eV in CuCl and 0.5 in ZnO, probably partly because our basis is incomplete. Our DFT code calculates the quasiparticle levels. Our own scripts extrapolate them in plane waves and k-points, interpolate the corrections onto the crystal's denser bands, and for heavy atoms may estimate spin–orbit coupling from its effect in r²SCAN."}, "notes": ["VASP repeated G₀W₀ from r²SCAN on the ground state's structure, with its own PAW files, on 32 k-points. VASP also repeated the runs that extrapolate the basis, up to a cutoff of 165 eV in the screening, on a coarse mesh. The corrections for finer meshes and higher cutoffs are our DFT code's."], "caution": "Some of these results are doubtful; see the notes after them.", "structure": {"cell": {"a": 3.75, "c": 11.333}, "sites": [["Ca", "2b", "1/3", "2/3", 0], ["Zn", "2a", 0, 0, 0.229], ["O", "2a", 0, 0, 0.0616], ["S", "2b", "1/3", "2/3", 0.3107]], "relaxed_in": "r²SCAN", "starting_structure": "a calculated one from the Materials Project"}, "values": {"band_gap_by_G₀W₀_from_r²SCAN_in_eV": 4.6, "least_direct_gap_by_G₀W₀_from_r²SCAN_in_eV": 4.6, "excess_of_the_least_direct_gap_over_the_band_gap_by_G₀W₀_from_r²SCAN_in_eV": 0}, "notes_on_the_results": {"notes": ["Band gap by G₀W₀: 4.60 eV with VASP's runs in place of those of our DFT code, against 4.56 from our DFT code alone.", "G₀W₀ was repeated only on a coarser k-mesh and with the smaller bases, with no estimate of the repeat's own error. The corrections for finer meshes and for the largest basis are our DFT code's in both results, and are unchecked."]}, "run_times": {"this_calculation": ["VASP, G₀W₀@r²SCAN quasiparticle energies with their ground state, 4 runs (8 atoms): from 53 s (4 k-points, 352 bands, 100 eV screening cutoff) to 6.5 min (32 k-points, 352 bands, 100 eV screening cutoff) on 16 vCPUs (AMD EPYC), summing to 10 min."]}}